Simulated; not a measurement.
{"formula": "ScF3", "space_group": "Pm-3m", "property": "point defect", "of": {"defect": "interstitial Li"}, "method": {"name": "HSE06 supercell at one k-point, with the atoms held where r²SCAN left them after a search in PBEsol, and corrected for its size", "program": "VASP 6.6.1, with our DFT code for the band gap and the permittivities, and pydefect 0.10.1 for the correction"}, "notes": ["Charges from +1 to −1 were calculated, in a supercell of 48 atoms whose images lie 9.9 Å apart. There, at one mean-value k-point, away from Γ, VASP relaxed five defect structures with PBEsol, and then, with r²SCAN, the best at each charge that the defect held. A relaxation stops, often at its first step in the second functional, once it is predicted to gain under 4 meV more in the first or 8 meV in the second, and that gain is counted. One that runs out of steps may have up to 50 meV left. The size correction (after Kumagai and Oba) uses a static permittivity of 7.4.", "Only the nearest neighbours are listed, so longer bonds may be left out.", "The remaining notes are on the crystal's structure and ground state.", "The gap of a halide in r²SCAN is typically 25 to 35% too narrow, by our tests."], "caution": "Some of these results are doubtful; see the notes after them.", "values": {"host_band_gap_eV": 8.8, "stable_charges": [1, 0], "further_charges_may_be_stable": true, "transition_levels": [{"charges": "+1/0", "above_valence_band_eV": null, "below_conduction_band_eV": null}]}, "structure": {"cell": {"a": 4.03}, "sites": [["Sc", "1a", 0, 0, 0], ["F", "3d", 0.5, 0, 0]], "relaxed_in": "r²SCAN", "starting_structure": "a calculated one from the Materials Project"}, "ground_state": {"method": "r²SCAN", "program": "our DFT code", "energy_above_hull_meV_per_atom": 0, "magnetic_order": "none"}, "notes_on_the_results": {"notes": ["VASP then ran HSE06 on two of the defect's structures and on the perfect cell, with the atoms held. Those are the states that were stable in r²SCAN or might become so, and the hybrid hasn't tested any other charge. The valence-band top is the perfect cell's highest level, moved by r²SCAN's step from its k-point to the true top, and the gap of 8.8 eV is HSE06's by our DFT code.", "As the Fermi level rises through the gap, the defect's charge goes from +1 to 0. (+1/0) isn't settled: at a charge of 0, the study in r²SCAN, with self-interaction taken out, traps its electron, and the hybrid binds it less than that study does, and by under 0.6 eV if at all, on a structure from that study. It isn't known whether the defect can turn negative.", "Counting from the valence-band top, the study from r²SCAN's energies, in the same gap, has (+1/0) at 6.80 eV. That study's energy at a charge of 0 isn't plain r²SCAN's, whose self-interaction tends to spread a carrier. The trapped electron's energy is taken from its orbital, as calculated in the same structure without that carrier.", "At a charge of +1, it has 3 F at 1.97 to 2.12 Å.", "With self-interaction taken out, the study in r²SCAN traps an electron 2.00 eV from the conduction-band bottom, at a charge of 0. Methods can differ by half an eV or more on such a carrier, even on one structure.", "These further numbers aren't settled. A state at a charge of 0 isn't counted, since a carrier is bound less than in r²SCAN with its self-interaction taken out. If it is counted, then by HSE06's own states, at +1 and 0, (+1/0) lies 0.36 eV below the conduction-band bottom.", "No starting structure put a second electron into the first one's distortion, so a state with two may lie lower than any here, which would deepen its level or add one.", "HSE06 often makes so wide a gap too narrow, by a few tenths of an eV or, in the widest, by over 2 eV, so levels may lie further from one edge or both than is given, and one just inside the true gap may be missed.", "The remaining notes are on the crystal's structure and ground state.", "The crystal's relaxation began in space group R32 with 4 atoms in the primitive cell, and ended within 0.03 Å of the higher symmetry of space group Pm-3m."], "on_the_method": {"known_error": "This sort of defect wasn't checked systematically, but donors' levels deeper than 0.1 eV were 0.3 eV from measured ones on average, and anion vacancies' 0.5 eV."}}, "run_times": {"this_property": ["Our DFT code, r²SCAN single point (4 atoms, 128 k-points): 5 s on 4 vCPUs (AMD EPYC).", "Our DFT code, HSE06 single point with band energies (4 atoms, 5×5×5 k-mesh, bands at 1 k-point): 17 s on 16 vCPUs (AMD EPYC).", "Our DFT code, r²SCAN single point with band energies (4 atoms, 7×7×7 k-mesh, bands at 4 k-points): 3 s on 4 vCPUs (AMD EPYC).", "Our DFT code, r²SCAN DFPT Γ-point phonons, permittivity and Born charges with their ground state (4 atoms, 128 k-points, further k-points of its own for the field's response): 9 s on 4 vCPUs (AMD EPYC).", "pydefect, finite-size charge corrections, 13 runs: 2 to 4 s each on 4 vCPUs (AMD EPYC), summing to 36 s.", "Its runs, timed or not, include those on the perfect crystal, and the semilocal search for the defect's structures."]}}